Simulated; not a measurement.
{"formula": "Ba4Pd3O9", "space_group": "P1", "property": "relaxed structure and formation energy", "method": {"name": "r²SCAN", "program": "dft", "known_error": "On oxides and halides in our tests, it missed measured formation enthalpies by 0.07 eV per atom and volumes by 1% on average. Its competing phases and elements may have used any of our builds. Put on one zero, their energies agreed within 0.13 meV per atom in nine of ten, but about one magnetic run in fifty ended in another state."}, "notes": ["A learned potential took the relaxation's first steps, and DFT finished it. No distortion of lower symmetry was looked for, except any that an order of spins or orbitals brings, so the crystal may be unstable against one.", "The hull is built from a list of measured and predicted phases of these elements, in the same method. Most of those were relaxed by a learned potential and then loosely by DFT, which in a few left the potential's cell as it was.", "In our tests the cohesive energies of 22 transition metals missed by 0.4 eV per atom on average, and a compound carries its elements' errors in proportion.", "A label such as Ba1 counts that element's sites, in the structure's order.", "The formation energy is relative to bcc Ba, fcc Pd (ferromagnetic in r²SCAN, unlike the real metal; the moments lower that metal by about 10 meV per Pd atom) and O₂ molecules.", "Our list of phases has no other structure of this formula, so none was compared.", "In our tests on compounds of Rh, Ir, Pd, Pt or Au with oxygen or a halogen, the gap in r²SCAN was typically 30 to 50% narrower than HSE06's, which may itself be too wide."], "structure": {"cell": {"a": 8.42, "b": 10.1, "c": 10.129, "alpha": 60.42, "beta": 89.91, "gamma": 90.02}, "sites": [["Ba", "1a", 0, 0, 0], ["Ba", "1a", 0.0024, 0.7085, 0.656], ["Ba", "1a", 0.0033, 0.3719, 0.352], ["Ba", "1a", 0.2506, 0.0367, 0.3351], ["Ba", "1a", 0.2516, 0.3686, 0.6623], ["Ba", "1a", 0.2522, 0.6948, 0.9997], ["Ba", "1a", 0.4971, 0.6736, 0.6674], ["Ba", "1a", 0.5036, 0.3839, 0.3174], ["Ba", "1a", 0.5032, 0.0257, 0.0258], ["Ba", "1a", 0.748, 0.0599, 0.3373], ["Ba", "1a", 0.7516, 0.3417, 0.6885], ["Ba", "1a", 0.7533, 0.6931, 0.9837], ["Pd", "1a", 0.091, 0.7015, 0.3257], ["Pd", "1a", 0.1709, 0.0427, 0.6572], ["Pd", "1a", 0.3326, 0.3664, 0.9917], ["Pd", "1a", 0.4129, 0.7027, 0.324], ["Pd", "1a", 0.5092, 0.9672, 0.7298], ["Pd", "1a", 0.6557, 0.3653, 0.9929], ["Pd", "1a", 0.7521, 0.7002, 0.4004], ["Pd", "1a", 0.8478, 0.04, 0.6605], ["Pd", "1a", 0.9942, 0.2952, 0.0667], ["O", "1a", 0.0078, 0.0437, 0.5076], ["O", "1a", 0.0092, 0.1821, 0.6785], ["O", "1a", 0.009, 0.8758, 0.8095], ["O", "1a", 0.1797, 0.2105, 1.0009], ["O", "1a", 0.1796, 0.3751, 0.1363], ["O", "1a", 0.219, 0.53, 0.8197], ["O", "1a", 0.2505, 0.706, 0.4791], ["O", "1a", 0.251, 0.8534, 0.1803], ["O", "1a", 0.2534, 0.5523, 0.3305], ["O", "1a", 0.2846, 0.2159, 0.4933], ["O", "1a", 0.3221, 0.0345, 0.8126], ["O", "1a", 0.3254, 0.8999, 0.6461], ["O", "1a", 0.493, 0.2123, 0.1595], ["O", "1a", 0.4947, 0.3476, 0.8508], ["O", "1a", 0.4955, 0.5161, 0.9893], ["O", "1a", 0.5278, 0.7051, 0.151], ["O", "1a", 0.5637, 0.5482, 0.4767], ["O", "1a", 0.5664, 0.8508, 0.3324], ["O", "1a", 0.6947, 0.8928, 0.6525], ["O", "1a", 0.6983, 0.0236, 0.823], ["O", "1a", 0.7283, 0.2161, 0.4991], ["O", "1a", 0.7745, 0.5282, 0.8195], ["O", "1a", 0.8064, 0.2036, 0.0078], ["O", "1a", 0.8074, 0.3747, 0.1397], ["O", "1a", 0.9362, 0.8528, 0.3271], ["O", "1a", 0.9414, 0.5515, 0.4845], ["O", "1a", 0.9762, 0.6915, 0.1585]], "relaxed_in": "r²SCAN", "before_relaxation": {"source": "a guess, made by putting other elements into another crystal's structure, and relaxing or resizing it with learned potentials", "space_group": "P1", "cell": {"a": 8.431, "b": 10.103, "c": 10.13, "alpha": 60.41, "beta": 89.94, "gamma": 90}, "sites": [["Ba", "1a", 0, 0, 0], ["Ba", "1a", 0.0005, 0.7086, 0.657], ["Ba", "1a", 0.0033, 0.3716, 0.3516], ["Ba", "1a", 0.2487, 0.0349, 0.3359], ["Ba", "1a", 0.2507, 0.368, 0.6639], ["Ba", "1a", 0.2519, 0.6943, 0.9998], ["Ba", "1a", 0.4972, 0.6753, 0.6671], ["Ba", "1a", 0.5021, 0.3821, 0.3186], ["Ba", "1a", 0.5031, 0.0258, 0.0257], ["Ba", "1a", 0.7483, 0.0594, 0.3369], ["Ba", "1a", 0.7512, 0.3429, 0.6881], ["Ba", "1a", 0.7522, 0.693, 0.9855], ["Pd", "1a", 0.0913, 0.7013, 0.3259], ["Pd", "1a", 0.17, 0.0428, 0.6571], ["Pd", "1a", 0.3323, 0.3672, 0.9916], ["Pd", "1a", 0.4124, 0.7022, 0.3248], ["Pd", "1a", 0.5088, 0.9703, 0.7287], ["Pd", "1a", 0.6554, 0.3657, 0.9931], ["Pd", "1a", 0.752, 0.7001, 0.3999], ["Pd", "1a", 0.847, 0.0404, 0.6601], ["Pd", "1a", 0.9937, 0.2972, 0.0642], ["O", "1a", 0.0066, 0.0394, 0.5091], ["O", "1a", 0.0083, 0.1822, 0.6784], ["O", "1a", 0.0075, 0.877, 0.8101], ["O", "1a", 0.1784, 0.2152, 0.9953], ["O", "1a", 0.1784, 0.3763, 0.1343], ["O", "1a", 0.2224, 0.5347, 0.8197], ["O", "1a", 0.2497, 0.7069, 0.4794], ["O", "1a", 0.2511, 0.8548, 0.1804], ["O", "1a", 0.2533, 0.5501, 0.3347], ["O", "1a", 0.2806, 0.2156, 0.4902], ["O", "1a", 0.322, 0.0399, 0.8091], ["O", "1a", 0.3258, 0.9017, 0.6465], ["O", "1a", 0.4927, 0.2119, 0.1589], ["O", "1a", 0.4946, 0.3486, 0.8506], ["O", "1a", 0.4957, 0.5149, 0.9933], ["O", "1a", 0.5244, 0.7037, 0.1512], ["O", "1a", 0.5645, 0.5489, 0.4759], ["O", "1a", 0.5668, 0.8498, 0.3314], ["O", "1a", 0.6933, 0.895, 0.6521], ["O", "1a", 0.6977, 0.0273, 0.8204], ["O", "1a", 0.7308, 0.2171, 0.4962], ["O", "1a", 0.7713, 0.5312, 0.8198], ["O", "1a", 0.8062, 0.2064, 0.0051], ["O", "1a", 0.8078, 0.3751, 0.1384], ["O", "1a", 0.9352, 0.8524, 0.3245], ["O", "1a", 0.9411, 0.5523, 0.4836], ["O", "1a", 0.9797, 0.6903, 0.1577]]}}, "values": {"formation_energy_eV_per_atom": -1.891, "energy_above_hull_meV_per_atom": 0, "cohesive_energy_eV_per_atom": 4.77, "band_gap_eV": 1.66, "gap_is_direct": false, "least_direct_gap_eV": 1.75, "density_g_per_cm3": 6.73, "volume_Å3_per_atom": 15.61, "magnetic_order": "none", "dimensions_of_bonding": 3, "is_polar": true, "nearest_neighbours_Å": {"Pd–O": 1.96, "Ba–O": 2.53}, "neighbours": {"Ba1": "9 O at 2.61 to 3.23 Å", "Ba2 and Ba8": "8 O at 2.53 to 3.18 Å [1 more O at 3.31 to 3.32 Å]", "Ba3 and Ba7": "9 O at 2.62 to 3.01 Å", "Ba4 and Ba5": "10 O at 2.71 to 3.26 Å", "Ba6": "10 O at 2.77 to 3.19 Å", "Ba9": "9 O at 2.61 to 3.24 Å and 2 Pd at 3.26 and 3.33 Å", "Ba10 and Ba11": "8 O at 2.63 to 2.95 Å", "Ba12": "8 O at 2.58 to 2.98 Å", "Pd1, Pd2, Pd3, Pd4, Pd6 and Pd8": "6 O at 1.96 to 2.13 Å [PdO₆ octahedron, angles 79 to 99°]", "Pd5, Pd7 and Pd9": "4 O at 2.04 to 2.07 Å [PdO₄ square, angles 80 to 101°]", "O1, O2, O3, O7, O8, O9, O13, O14, O15, O20 and O23": "2 Pd at 2.00 to 2.13 Å (79 to 92° apart) and 4 Ba at 2.64 to 3.07 Å", "O4 and O11": "2 Pd at 2.00 to 2.05 Å (93 to 94° apart) and 4 Ba (1 at 2.61 and 3 at 3.00 to 3.24 Å)", "O5": "2 Pd at 1.98 and 2.04 Å (94° apart) and 3 Ba (1 at 2.63, 1 at 2.88 and 1 at 3.05 Å)", "O6, O10, O16, O21, O22 and O27": "1 Pd at 1.96 to 2.00 Å and 4 Ba at 2.53 to 3.03 Å", "O12": "2 Pd at 1.99 and 2.04 Å (94° apart) and 3 Ba (1 at 2.62, 1 at 2.82 and 1 at 3.19 Å)", "O17, O18, O19, O24, O25 and O26": "2 Pd at 2.00 to 2.07 Å (93° apart) and 4 Ba at 2.63 to 3.26 Å"}, "shortest_distances_of_other_pairs_Å": {"Pd–Pd": 2.71, "Ba–Ba": 3.73}, "lowest_mixture_of_other_formulas": [{"formula": "Ba6Pd5O15", "space_group": "C2", "share_of_atoms": 0.812, "formation_energy_eV_per_atom": -1.802, "structure_is_by_analogy": true}, {"formula": "Ba2PdO3", "space_group": "Immm", "share_of_atoms": 0.188, "formation_energy_eV_per_atom": -2.196, "structure_is_from": "the Materials Project"}], "energy_above_that_mixture_meV_per_atom": -16}, "notes_on_the_results": {"notes": ["Through its 8 to 10 O, each Ba shares faces with 4 to 6 Ba and 2 to 4 Pd, edges with 2 to 4 Ba and 0 to 2 Pd, and corners with 4 to 6 Ba and 3 to 6 Pd. Through its 4 to 6 O, each Pd shares faces with 0 to 6 Ba and 0 to 1 Pd, edges with 0 to 4 Ba and 1 to 2 Pd, and corners with 6 to 8 Ba.", "The relaxed crystal is itself among the listed phases, one built by analogy with a form of Ba₄Pt₃O₉.", "No moments survive from a start with parallel spins.", "The band gap is indirect, from the zone-boundary point k = (0.5, 0, 0.5) to Γ. The least direct gap lies at Γ. Here k is in the reciprocal axes of the conventional cell."]}, "run_times": {"relaxation_and_ground_state": ["The learned potential PET-MAD, first guess at the structure, which DFT may not use (48 atoms): 23 s on 4 vCPUs (AMD EPYC).", "r²SCAN single point, 2 runs (48 atoms): 34 s (18 k-points, spin-polarised) and 53 s (64 k-points) on 16 vCPUs (AMD EPYC).", "r²SCAN relaxation (48 atoms, 18 k-points, 5 steps): 38 s on 16 vCPUs (AMD EPYC).", "r²SCAN single point with band energies, 3 runs (48 atoms, 18 k-points): from 49 s (bands at 51 k-points) to 86 s (bands at 68 k-points) on 16 vCPUs (AMD EPYC), summing to 3.6 min.", "Together these used 93 vCPU-minutes."]}}